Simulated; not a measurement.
{"formula": "GdNiO3", "space_group": "Pnma", "property": "Bader charges", "method": {"name": "r²SCAN+U (U = 2.4 eV on Ni), with Bader's analysis of the density", "program": "our DFT code", "known_error": "In our tests on over 100 crystals, our DFT code's and VASP's mean charges of an element differed by 0.01 e in the median, and by about 0.3 e at most, in perchlorates, where our DFT code's match a calculation with all the electrons."}, "notes": ["A Bader charge is not an oxidation state: in a salt it's usually smaller, and in an alloy it also counts how the atoms share the space.", "Our own script averages the atoms' charges, and gives any maximum of the density on a bond between two like atoms of a non-metal or metalloid to those atoms.", "Electrons between the atoms, as in an electride, count as an atom's unless the density has a maximum there.", "The remaining notes are on the crystal's structure and ground state.", "r²SCAN+U can choose the wrong magnetic order, or give one to a crystal that really has none."], "caution": "The crystal's structure or ground state is in some doubt; see the notes after the results.", "structure": {"cell": {"a": 5.499, "b": 7.503, "c": 5.261}, "sites": [["Gd", "4c", 0.0644, 0.25, 0.4843], ["Ni", "4a", 0, 0, 0], ["O", "4c", 0.4779, 0.25, 0.5903], ["O", "8d", 0.2014, 0.5468, 0.702]], "relaxed_in": "r²SCAN+U (U = 2.4 eV on Ni)", "starting_structure": "a calculated one from the Materials Project"}, "values": {"mean_charges_e": {"Gd": 2.18, "Ni": 1.43, "O": -1.2}, "mean_basin_volumes_Å3": {"Gd": 13.6, "Ni": 7.3, "O": 11.1}}, "ground_state": {"method": "r²SCAN+U", "program": "our DFT code", "energy_above_hull_meV_per_atom": 0, "magnetic_order": "ferromagnetic", "kind_of_order_is_decided_in_this_method": false}, "notes_on_the_results": {"notes": ["The remaining notes are on the crystal's structure and ground state.", "Learned potentials relaxed some other structures of this formula and put them higher, and DFT didn't calculate them, so one may still be lower.", "The magnetic order is undecided, since the lowest states are too close to rank with confidence.", "The crystal comes out as a metal with its U, which suits insulators: a U favours moments, and an order of charges or orbitals that would open a gap can be missed."]}, "run_times": {"this_property": ["Our DFT code, r²SCAN+U single point with Bader charges (20 atoms, 400 k-points, spin-polarised): 67 s on 16 vCPUs (AMD EPYC)."]}}